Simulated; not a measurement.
{"step": "AlH3(N(CH3)3)* → AlH3* + N(CH3)3*", "covered_by": "I*, 9 in the cell, or 6.6 a nm²", "face": "γ-TiAl(110)", "about": "Part of a network of reactions for the thermal atomic layer deposition of TiAl on itself. The slab was cut from the crystal at rev-vdW-DF2's lattice (a = 2.808, c = 4.064 Å), and is 8.4 Å thick, with its lowest 57% of atoms held and Al outermost. Its indices are those of the usual four-atom cell, whose a is √2 times that one. In rev-vdW-DF2 it had the lowest surface energy, by only 1 to 3%, of 8 endings of 5 low-index faces that aren't polar, each in its smallest cell, at chemical potentials midway between those of the film's equilibria with its two neighbouring solids. In rev-vdW-DF2's tests of this slab with Cl, CO and an adatom, a finer k-mesh than the energies' moved an energy of adsorption by up to 0.02 eV (1.3%), a wider cell (where the site was the same) by 0.02 eV (1.4%), and more held layers by 0.09 eV (6.0%), where the percentages are of those energies' mean size. The film is taken to be this form of the crystal, though it may grow in another, or be amorphous. The clean slab has no moment in rev-vdW-DF2, but r²SCAN+rVV10 has a magnetic state that is 5 meV an atom lower, which isn't used.", "method": "Plane-wave PAW DFT in our DFT code. rev-vdW-DF2 made the structures and vibrations, from starts that learned potentials proposed, and r²SCAN+rVV10, optB88-vdW and RPBE are single points on those structures. optB88-vdW is close kin to rev-vdW-DF2, so their agreement shows little. RPBE has no dispersion, so it binds large fragments too weakly, to the slab and to each other. A star marks what is adsorbed. Energies are electronic, with no zero-point energy unless they say so. PET-MAD ran with D3 dispersion. The slab is Al48Ti36, with its lowest 48 atoms held, in a cell of 1.37 nm² by 27.5 Å, with a dipole correction. Its k-mesh is 2×2 shifted for structures and 3×3 for energies, which are extrapolated from a Gaussian smearing of 0.2 eV. Each energy had a search for lower electronic states. rev-vdW-DF2's also tested for a magnet, and the other methods have spin only where it found one. In a bond or a structure the slab's atoms are marked (s) and the layer's (l), and z is from the slab's highest atom under the layer alone. Atoms count as bonded within 1.22 times the sum of their covalent radii plus 0.1 Å, and hollows of different stacking aren't told apart. Wavenumbers are with the slab held still, so by the reduced mass the stretch of a bond to one of its atoms is too low, by up to about half where that atom is much the lighter. The layer is held still too, so the stretch of a heavy atom's bond to one of its light atoms can be several times too low. The layer's copies are spectators, and whatever the equation names is added to them. Every structure has that same count, which stay whole on the slab but are arranged anew, and its energy is taken against the layer alone, as its own search arranged it, which needn't be the lowest way. What is added can squeeze the spectators into the rest of a small cell, which can cost more than on a wide face at this coverage. Only a metal atom that is added, bare or in a complex, may bond to spectators, and not if one of its ligands is their like. Any other bond to one counts as another species, and so as another step. Whether such a layer would form, or last at a process's temperature, isn't tested here. Each reactant and product is at its lowest found, in a cell of its own with the whole layer. But AlH3(N(CH3)3)* was sought by landing the free molecule, so a lower form may lie behind a barrier. A path may pass through such a form, and the values still count from the given one.", "the_layer_alone_in_rev-vdW-DF2": {"copies_by_their_bonds": {"I to 2 Al": 5, "I to 1 Al": 2, "I to 2 Al and 2 Ti": 1, "I to 1 Al and 2 Ti": 1}, "it_rebuilds_the_face": "It moves atoms of the slab by up to about 1.4 Å."}, "search": "The learned potential PET-MAD began 18 scans and 40 guesses with the bonds half made, tried tops in 80 further arrangements of the spectators, and refined the lowest. DFT tried 3 of its lowest paths, and a lower one may exist. Moves between sites, of the spectators too, are taken to be faster than the step.", "known_errors": ["Against 15 barriers of small molecules on Ru, Rh, Ir and NiAl, derived from measurements (three are those of functionals that match molecular beams, one of them RPBE), the mean absolute error was 0.41 eV (46% of the mean size) in rev-vdW-DF2, 0.50 (55%) in r²SCAN+rVV10, 0.35 (39%) in optB88-vdW and 0.16 (18%) in RPBE. On average rev-vdW-DF2 put the 7 from the gas 0.56 eV (77%) too low, the 5 splittings on the surface 0.29 eV (31%) too low and the 3 recombinations 0.28 eV (22%) too high. In rev-vdW-DF2, 29 differences between them of over 0.2 eV (0.87 on average) were 58% off, and 86% had the right sign. So rev-vdW-DF2 missed our pass mark (0.2 eV and 25%, with differences under 50% off and 85% right in sign). RPBE met it. Trends between faces are barely tested. No measured case had a halogen, a precursor or a large ligand, or was on Mo or a silicide.", "In all 26 whole reactions that were checked against tabulated enthalpies (of metal halides, carbonyls and RuO₄), all four methods put the way from the gaseous precursor to the film too far uphill, by a mean 1.6 to 1.9 eV a molecule (47% to 57% of the mean size). Their spread doesn't show this error, and how it's shared among the steps is unknown.", "That check is of clean faces. Among spectators only two values were checked, water's binding among O on Ru and CO's barrier to burning among O on Rh (with 0.44 of a layer, against the measured 0.5), and the mean absolute error was 0.18 eV (20% of the mean size) in rev-vdW-DF2, 0.33 (37%) in r²SCAN+rVV10, 0.18 (21%) in optB88-vdW and 0.27 (30%) in RPBE. These are too few for a pass.", "A lower arrangement may exist. A fragment that is no step's reactant has seldom had such a start.", "Of 161 random states and tops on covered faces, a search twice as long from another seed found one lower by over 0.1 eV for 29 (18%), by 1.12 eV at most, and only a higher one for 25. It found one for 1 of the 2 that had none.", "In 14 random cases with no spin in the narrower cells, VASP's r²SCAN+rVV10 gave the saddles' heights over their two ends within 0.008 eV of this program's on average (1.0% of their mean size), and 0.04 eV at worst."], "outcome": "On the lowest proposed path DFT found no saddle, and its products relaxed straight back to the reactants. The path may rise further, so the barrier is a lower bound for it. The top is no stationary point: DFT relaxed it with its reacting coordinates held where PET-MAD's path was highest, and with springs on any other bond within the adsorbate that was about to part.", "top_above_the_reactants_eV": {"covered": {"rev-vdW-DF2": 1.08, "r²SCAN+rVV10": 1.21, "optB88-vdW": 1.02, "RPBE": 0.55, "range": "0.66 eV, 68% of their mean size (0.19 eV without RPBE)"}, "clean": {"rev-vdW-DF2": 1.01, "r²SCAN+rVV10": 1.14, "optB88-vdW": 0.97, "RPBE": 0.82}}, "top_above_the_free_molecule_eV": {"covered": {"rev-vdW-DF2": 0.08, "r²SCAN+rVV10": -0.12, "optB88-vdW": 0.21, "RPBE": 1.03, "range": "1.15 eV, 319% of their mean size (0.33 eV without RPBE)", "signs": "differ"}, "clean": {"rev-vdW-DF2": -0.89, "r²SCAN+rVV10": -1.02, "optB88-vdW": -0.85, "RPBE": -0.22}}, "rates": {"about": "By transition-state theory, at kT/h over the highest in free energy of the top and the two sides, with no tunnelling, diffusion or count of equivalent paths. Where two fragments meet, a constant is per site, and is to be multiplied by both coverages. The adsorbate's atoms vibrate harmonically on a rigid slab, with imaginary modes and those under 50 cm⁻¹ raised to that, which understates the entropy of what is loosely bound. They leave out the layer's own vibrations and the entropy of its arrangements. The products apart have no energy here, so no rise to them is counted.", "°C": [200, 300, 400], "forward": {"rev-vdW-DF2_zero_point_change_to_the_top_eV": -0.05, "rev-vdW-DF2_prefactor_over_the_top_at_300_°C_per_s": "9.9e+13", "log10_rate_constant_per_s": {"rev-vdW-DF2": [3.0, 4.9, 6.3], "r²SCAN+rVV10": [1.6, 3.8, 5.4], "optB88-vdW": [3.6, 5.5, 6.8], "RPBE": [8.7, 9.6, 10.3], "range": [7.1, 5.8, 4.9], "range_without_RPBE": [2.0, 1.7, 1.4]}}, "from_the_gas": {"about": "Of an ideal gas that is trapped at every collision, and then either leaves or takes this step, on 15 sites a nm². It assumes a free way to where the path begins, which may be a ready hole in the layer, so the real chance may be orders of magnitude lower.", "collisions_per_site_and_s_at_10_Pa": [8600.0, 7800.0, 7200.0], "log10_chance_per_collision_if_the_way_in_is_free": {"rev-vdW-DF2": [-5.5, -5.2, -5.0], "r²SCAN+rVV10": [-3.3, -3.4, -3.5], "optB88-vdW": [-6.9, -6.4, -6.0], "RPBE": [-15.6, -13.6, -12.2], "range": [12.3, 10.2, 8.7], "range_without_RPBE": [3.6, 3.0, 2.5]}}}, "in_rev-vdW-DF2": {"apart": {"AlH3(N(CH3)3)*": "Al to 2 Al; H to 1 Al (×2); H to 1 Ti; Al to a spectator's I (×2)"}, "along_the_path": {"before": {"eV_against_the_top_on_the_structures_mesh": -0.93, "parting_Al1–N6_Å": 2.04, "bonded": "Al to 3 Al; H to 1 Al (×3); Al to a spectator's I"}, "top": {"eV_against_the_top_on_the_structures_mesh": 0.0, "parting_Al1–N6_Å": 3.8, "bonded": "Al to 4 Al and 1 Ti; H to 1 Al (×3); Al to a spectator's I"}}, "at_the_top": {"bonds_to_the_slab_Å": {"Al1–Al(s)": [2.65, 2.65, 2.67, 2.91], "Al1–Ti(s)": [2.96], "H15–Al(s)": [1.78], "H16–Al(s)": [1.74], "H17–Al(s)": [1.76]}, "own_bonds_Å": {"C2–N6": 1.46, "N6–C7": 1.45, "N6–C11": 1.45, "Al1–H15": 1.74, "Al1–H16": 1.76, "Al1–H17": 1.77}, "bader_charge_e": -0.79, "bader_charges_e": {"Al1": 1.7, "C2": 0.34, "N6": -0.97, "C7": 0.33, "C11": 0.34}, "work_function_eV": {"the_layer_alone": 4.96, "with_it": 4.86}, "wavenumbers_cm-1": "9 41 52 62 64 75 173 247 254 271 272 283 343 415 418 574 679 760 818 1030 1031 1032 1036 1084 1086 1154 1186 1224 1237 1261 1262 1268 1344 1389 1392 1426 1427 1429 1432 1446 1455 1456 2808 2813 2825 2964 2967 2969 3009 3012 3013", "to_the_nearest_spectators_Å": ["Al1–I(l) 2.69", "H15–I(l) 3.17", "H16–I(l) 3.23"], "structure_Å": "Al1 0.00 0.00 0.88; C2 -0.01 1.30 5.04; H3 -0.09 2.21 4.44; H4 -0.20 1.56 6.11; H5 1.02 0.92 4.96; N6 -0.94 0.30 4.55; C7 -2.31 0.79 4.57; H8 -2.39 1.70 3.97; H9 -2.98 0.03 4.14; H10 -2.67 1.01 5.60; C11 -0.82 -0.96 5.27; H12 0.22 -1.33 5.20; H13 -1.08 -0.86 6.34; H14 -1.48 -1.72 4.82; H15 -1.25 1.19 1.10; H16 1.10 1.34 1.16; H17 -1.27 -1.21 1.11; Ti(s) 0.19 0.01 -2.07; Al(s) 2.08 -1.37 -0.63; Al(s) -1.69 -1.44 -0.58; Al(s) 1.69 1.53 -0.47; Al(s) -1.68 1.43 -0.62; I(l) 1.87 -1.37 2.23; I(l) -1.53 4.17 2.14; I(l) 4.24 1.38 0.39"}}, "notes": ["AlH3(N(CH3)3)* is bound differently on the clean face (Al to 4 Al and 1 Ti; H to 1 Al and 2 Ti; H to 1 Al (×2)), so the two faces' values are of unlike states.", "In RPBE the reactant lies above the free molecule at this structure, so barriers and rates from that state mean little there."], "doubts": ["The barrier to getting through the layer from the gas has no estimate here, and may be what limits this step.", "Some of these results are doubtful; see the notes after them."], "notes_on_the_results": {"doubts": ["On PET-MAD 22 of 112 starts of AlH3(N(CH3)3)* broke up, so it may split where it reaches the slab, as most of those starts put it in a ready hole in the layer. Its state is only the lowest that stayed whole.", "The top, with the layer, moves an atom of the slab by about 1.92 Å, so it doesn't simply lie on the face as that was cut.", "Another path has a saddle in rev-vdW-DF2, at +1.57 eV from this top."]}, "run_times": ["a search for a fragment's layers with the learned potential PET-MAD (98 atoms): 3,513 s on 16 vCPUs (AMD EPYC).", "anneals by molecular dynamics, and relaxations with a learned potential, and not DFT (93 atoms): 128 s on one shared H100.", "relaxations with a learned potential, and not DFT (93 atoms): 2 s on one shared H100.", "rev-vdW-DF2 relaxation of a slab in our DFT code, 5 runs (93 atoms): 62 to 315 s each on 16 vCPUs (AMD EPYC).", "rev-vdW-DF2 single point on a slab in our DFT code, with a search for lower electronic states, 4 runs (93 to 110 atoms): 28 to 506 s each on 16 vCPUs (AMD EPYC).", "a search for a fragment's poses with the learned potential PET-MAD (101 atoms): 606 s on 16 vCPUs (AMD EPYC).", "a search for a step's saddles with the learned potential PET-MAD, 2 runs (101 to 110 atoms): 1,357 to 2,408 s each on 16 vCPUs (AMD EPYC).", "a search for a fragment's poses among spectators with the learned potential PET-MAD (110 atoms): 2,856 s on 16 vCPUs (Intel Xeon).", "rev-vdW-DF2 search for a saddle and its ends in our DFT code, with the learned potential PET-MAD choosing the steps (110 atoms): 1,583 s on 16 vCPUs (AMD EPYC).", "r²SCAN+rVV10 single point on a slab in our DFT code, with a search for lower electronic states, 2 runs (93 to 110 atoms): 187 to 636 s each on 16 vCPUs (AMD EPYC, Intel Xeon).", "optB88-vdW single point on a slab in our DFT code, with a search for lower electronic states, 2 runs (93 to 110 atoms): 81 to 103 s each on 16 vCPUs (Intel Xeon).", "RPBE single point on a slab in our DFT code, with a search for lower electronic states, 2 runs (93 to 110 atoms): 47 to 60 s each on 16 vCPUs (AMD EPYC).", "rev-vdW-DF2 force constants of an adsorbate by finite differences in our DFT code, 3 runs (110 atoms): 434 to 1,768 s each on 16 vCPUs (AMD EPYC, Intel Xeon)."]}